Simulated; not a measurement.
{"series": "A molecule breaks one of a surface atom's bonds (the proton's relay: none; the surface: Si(110), with one H on each top Si atom; the site: 1; the bond: to *SiH (a chain bond); the atom's end groups: Cl; the atom's bonds to the solid: 3)", "what_changes": "the etchant", "about": "These values are gathered from the members' own records, and the series may have further members that aren't given here. A pair of members is compared in the methods that have both. The methods disagree on it if two put it in opposite orders, each by more than any stated margin, and it's otherwise too close to tell if one is within that margin. Signs are counted likewise. A percentage is null where the mean size is within the margin. Agreement between methods doesn't show that they're right.", "quantities": [{"quantity": "the barrier from the lowest earlier minimum on the surface to the saddle, in eV", "methods_and_checks": ["Plane-wave PAW DFT on slabs in VASP 6.6.1, with no zero-point terms. A learned potential proposed the structures, r²SCAN+rVV10 converged them, and any other method is a single point on those. Where 17 saddles from the same search were set against experiments, mostly for small molecules on silicon and metals, r²SCAN+rVV10's energy from the gas was off by 0.38 eV on average (70% of their mean size), and too low in 16. Against seven measured activation energies of eliminations from silanes, halodisilanes and germanes in the gas, r²SCAN+rVV10 with zero-point terms was off by 0.18 eV on average (8%), and missed our mark on the changes between like reactions (0.28 eV off, or about 100% of their mean size). On those molecules ωB97M-V (7%) and CCSD(T) (5%) met our marks. The highest step of one atom's removal didn't predict the measured activation energies of eight whole etches of Si and SiO₂, and missed our mark. Three of those, all by halogens or their atoms, had a stage for which no path to a stable product was found, and the other five were off by 0.8 eV on average (about 80%). These checks, and any counts of repeated searches, are from calculations in our DFT code, another code. The quickest 26 of 28 steps that were searched afresh in both codes had the same sort of outcome, though in one a search found only a part of the path. Their r²SCAN+rVV10 barriers and other energies differed by a mean 0.018 eV (under 2%), and by at most 0.05 eV but for two reaction energies (0.13 and 0.28 eV), whose searches probably found different products. The other 2 weren't compared. RPBE has no dispersion term, so can put a state that dispersion binds, as it does a large adsorbed molecule, far too high. The methods' agreement is therefore also counted without it. A value “on a cluster” is a hybrid's on the slab, corrected to the named method on a cluster that is cut from it, and so isn't independent of that hybrid's."], "members": [{"member": "HCl", "r²SCAN+rVV10": 2.01, "CCSD(T) on a cluster": 2.29, "HSE06-D3(BJ)": 2.15, "rev-vdW-DF2": 1.9, "RPBE": 2.24, "ωB97M-V on a cluster": 2.18}, {"member": "HF", "r²SCAN+rVV10": 2.12, "CCSD(T) on a cluster": 2.49, "HSE06-D3(BJ)": 2.32, "rev-vdW-DF2": 2.02, "RPBE": 2.3, "ωB97M-V on a cluster": 2.35}, {"member": "H₂O", "note": "Its own record lists a doubt. Its highest saddle adds the water across the bond the other way round, and the H and the OH then change places. ", "r²SCAN+rVV10": 1.92, "HSE06-D3(BJ)": 2.0, "rev-vdW-DF2": 1.85, "RPBE": 2.23}], "agreement": {"margin": 0.03, "all methods but CCSD(T) on a cluster and RPBE and ωB97M-V on a cluster": {"on_each_member's_sign": {"agree": 3, "disagree": 0}, "on_each_pair's_order": {"agree": 3, "disagree": 0}}, "all methods": {"on_each_member's_sign": {"agree": 3, "disagree": 0}, "on_each_pair's_order": {"agree": 2, "disagree": 0, "too_close_to_tell": 1}}, "HSE06-D3(BJ) against r²SCAN+rVV10": {"on_each_member's_sign": {"agree": 3, "disagree": 0}, "on_each_pair's_order": {"agree": 3, "disagree": 0}, "mean_difference": 0.14, "mean_absolute_difference_as_percent_of_the_mean_size": 6.9, "mean_absolute_difference_in_changes_between_members_as_percent_of_their_mean_size": 60.0}, "rev-vdW-DF2 against r²SCAN+rVV10": {"on_each_member's_sign": {"agree": 3, "disagree": 0}, "on_each_pair's_order": {"agree": 3, "disagree": 0}, "mean_difference": -0.0933, "mean_absolute_difference_as_percent_of_the_mean_size": 4.6, "mean_absolute_difference_in_changes_between_members_as_percent_of_their_mean_size": 20.0}, "RPBE against r²SCAN+rVV10": {"on_each_member's_sign": {"agree": 3, "disagree": 0}, "on_each_pair's_order": {"agree": 2, "disagree": 0, "too_close_to_tell": 1}, "mean_difference": 0.24, "mean_absolute_difference_as_percent_of_the_mean_size": 11.9, "mean_absolute_difference_in_changes_between_members_as_percent_of_their_mean_size": 65.0}, "CCSD(T) on a cluster against r²SCAN+rVV10": {"on_each_member's_sign": {"agree": 2, "disagree": 0}, "on_each_pair's_order": {"agree": 1, "disagree": 0}, "mean_difference": 0.325, "mean_absolute_difference_as_percent_of_the_mean_size": 15.7, "mean_absolute_difference_in_changes_between_members_as_percent_of_their_mean_size": 81.8}, "ωB97M-V on a cluster against r²SCAN+rVV10": {"on_each_member's_sign": {"agree": 2, "disagree": 0}, "on_each_pair's_order": {"agree": 1, "disagree": 0}, "mean_difference": 0.2, "mean_absolute_difference_as_percent_of_the_mean_size": 9.7, "mean_absolute_difference_in_changes_between_members_as_percent_of_their_mean_size": 54.5}}}, {"quantity": "the largest rise on the whole way from the reactants to the products, any desorption included, in eV", "methods_and_checks": ["Plane-wave PAW DFT on slabs in VASP 6.6.1, with no zero-point terms. A learned potential proposed the structures, r²SCAN+rVV10 converged them, and any other method is a single point on those. Where 17 saddles from the same search were set against experiments, mostly for small molecules on silicon and metals, r²SCAN+rVV10's energy from the gas was off by 0.38 eV on average (70% of their mean size), and too low in 16. Against seven measured activation energies of eliminations from silanes, halodisilanes and germanes in the gas, r²SCAN+rVV10 with zero-point terms was off by 0.18 eV on average (8%), and missed our mark on the changes between like reactions (0.28 eV off, or about 100% of their mean size). On those molecules ωB97M-V (7%) and CCSD(T) (5%) met our marks. The highest step of one atom's removal didn't predict the measured activation energies of eight whole etches of Si and SiO₂, and missed our mark. Three of those, all by halogens or their atoms, had a stage for which no path to a stable product was found, and the other five were off by 0.8 eV on average (about 80%). These checks, and any counts of repeated searches, are from calculations in our DFT code, another code. The quickest 26 of 28 steps that were searched afresh in both codes had the same sort of outcome, though in one a search found only a part of the path. Their r²SCAN+rVV10 barriers and other energies differed by a mean 0.018 eV (under 2%), and by at most 0.05 eV but for two reaction energies (0.13 and 0.28 eV), whose searches probably found different products. The other 2 weren't compared. RPBE has no dispersion term, so can put a state that dispersion binds, as it does a large adsorbed molecule, far too high. The methods' agreement is therefore also counted without it. A value “on a cluster” is a hybrid's on the slab, corrected to the named method on a cluster that is cut from it, and so isn't independent of that hybrid's."], "members": [{"member": "HCl", "r²SCAN+rVV10": 2.01, "CCSD(T) on a cluster": 2.29, "HSE06-D3(BJ)": 2.15, "rev-vdW-DF2": 1.9, "RPBE": 2.24, "ωB97M-V on a cluster": 2.18}, {"member": "HF", "r²SCAN+rVV10": 2.12, "CCSD(T) on a cluster": 2.49, "HSE06-D3(BJ)": 2.32, "rev-vdW-DF2": 2.02, "RPBE": 2.3, "ωB97M-V on a cluster": 2.35}, {"member": "H₂O", "note": "Its own record lists a doubt. Its highest saddle adds the water across the bond the other way round, and the H and the OH then change places. ", "r²SCAN+rVV10": 1.92, "HSE06-D3(BJ)": 2.0, "rev-vdW-DF2": 1.85, "RPBE": 2.23}], "agreement": {"margin": 0.03, "all methods but CCSD(T) on a cluster and RPBE and ωB97M-V on a cluster": {"on_each_member's_sign": {"agree": 3, "disagree": 0}, "on_each_pair's_order": {"agree": 3, "disagree": 0}}, "all methods": {"on_each_member's_sign": {"agree": 3, "disagree": 0}, "on_each_pair's_order": {"agree": 2, "disagree": 0, "too_close_to_tell": 1}}, "HSE06-D3(BJ) against r²SCAN+rVV10": {"on_each_member's_sign": {"agree": 3, "disagree": 0}, "on_each_pair's_order": {"agree": 3, "disagree": 0}, "mean_difference": 0.14, "mean_absolute_difference_as_percent_of_the_mean_size": 6.9, "mean_absolute_difference_in_changes_between_members_as_percent_of_their_mean_size": 60.0}, "rev-vdW-DF2 against r²SCAN+rVV10": {"on_each_member's_sign": {"agree": 3, "disagree": 0}, "on_each_pair's_order": {"agree": 3, "disagree": 0}, "mean_difference": -0.0933, "mean_absolute_difference_as_percent_of_the_mean_size": 4.6, "mean_absolute_difference_in_changes_between_members_as_percent_of_their_mean_size": 20.0}, "RPBE against r²SCAN+rVV10": {"on_each_member's_sign": {"agree": 3, "disagree": 0}, "on_each_pair's_order": {"agree": 2, "disagree": 0, "too_close_to_tell": 1}, "mean_difference": 0.24, "mean_absolute_difference_as_percent_of_the_mean_size": 11.9, "mean_absolute_difference_in_changes_between_members_as_percent_of_their_mean_size": 65.0}, "CCSD(T) on a cluster against r²SCAN+rVV10": {"on_each_member's_sign": {"agree": 2, "disagree": 0}, "on_each_pair's_order": {"agree": 1, "disagree": 0}, "mean_difference": 0.325, "mean_absolute_difference_as_percent_of_the_mean_size": 15.7, "mean_absolute_difference_in_changes_between_members_as_percent_of_their_mean_size": 81.8}, "ωB97M-V on a cluster against r²SCAN+rVV10": {"on_each_member's_sign": {"agree": 2, "disagree": 0}, "on_each_pair's_order": {"agree": 1, "disagree": 0}, "mean_difference": 0.2, "mean_absolute_difference_as_percent_of_the_mean_size": 9.7, "mean_absolute_difference_in_changes_between_members_as_percent_of_their_mean_size": 54.5}}}, {"quantity": "the saddle's energy from the gas, in eV", "methods_and_checks": ["Plane-wave PAW DFT on slabs in VASP 6.6.1, with no zero-point terms. A learned potential proposed the structures, r²SCAN+rVV10 converged them, and any other method is a single point on those. Where 17 saddles from the same search were set against experiments, mostly for small molecules on silicon and metals, r²SCAN+rVV10's energy from the gas was off by 0.38 eV on average (70% of their mean size), and too low in 16. Against seven measured activation energies of eliminations from silanes, halodisilanes and germanes in the gas, r²SCAN+rVV10 with zero-point terms was off by 0.18 eV on average (8%), and missed our mark on the changes between like reactions (0.28 eV off, or about 100% of their mean size). On those molecules ωB97M-V (7%) and CCSD(T) (5%) met our marks. The highest step of one atom's removal didn't predict the measured activation energies of eight whole etches of Si and SiO₂, and missed our mark. Three of those, all by halogens or their atoms, had a stage for which no path to a stable product was found, and the other five were off by 0.8 eV on average (about 80%). These checks, and any counts of repeated searches, are from calculations in our DFT code, another code. The quickest 26 of 28 steps that were searched afresh in both codes had the same sort of outcome, though in one a search found only a part of the path. Their r²SCAN+rVV10 barriers and other energies differed by a mean 0.018 eV (under 2%), and by at most 0.05 eV but for two reaction energies (0.13 and 0.28 eV), whose searches probably found different products. The other 2 weren't compared. RPBE has no dispersion term, so can put a state that dispersion binds, as it does a large adsorbed molecule, far too high. The methods' agreement is therefore also counted without it. A value “on a cluster” is a hybrid's on the slab, corrected to the named method on a cluster that is cut from it, and so isn't independent of that hybrid's."], "members": [{"member": "HCl", "r²SCAN+rVV10": 1.82, "CCSD(T) on a cluster": 2.11, "HSE06-D3(BJ)": 1.92, "rev-vdW-DF2": 1.7, "RPBE": 2.25, "ωB97M-V on a cluster": 1.99}, {"member": "HF", "r²SCAN+rVV10": 1.88, "CCSD(T) on a cluster": 2.31, "HSE06-D3(BJ)": 2.11, "rev-vdW-DF2": 1.8, "RPBE": 2.22, "ωB97M-V on a cluster": 2.14}, {"member": "H₂O", "note": "Its own record lists a doubt. Its highest saddle adds the water across the bond the other way round, and the H and the OH then change places. ", "r²SCAN+rVV10": 1.74, "HSE06-D3(BJ)": 1.83, "rev-vdW-DF2": 1.68, "RPBE": 2.23}], "agreement": {"margin": 0.03, "all methods but CCSD(T) on a cluster and RPBE and ωB97M-V on a cluster": {"on_each_member's_sign": {"agree": 3, "disagree": 0}, "on_each_pair's_order": {"agree": 2, "disagree": 0, "too_close_to_tell": 1}}, "all methods": {"on_each_member's_sign": {"agree": 3, "disagree": 0}, "on_each_pair's_order": {"agree": 0, "disagree": 0, "too_close_to_tell": 3}}, "HSE06-D3(BJ) against r²SCAN+rVV10": {"on_each_member's_sign": {"agree": 3, "disagree": 0}, "on_each_pair's_order": {"agree": 3, "disagree": 0}, "mean_difference": 0.14, "mean_absolute_difference_as_percent_of_the_mean_size": 7.7, "mean_absolute_difference_in_changes_between_members_as_percent_of_their_mean_size": 100.0}, "rev-vdW-DF2 against r²SCAN+rVV10": {"on_each_member's_sign": {"agree": 3, "disagree": 0}, "on_each_pair's_order": {"agree": 2, "disagree": 0, "too_close_to_tell": 1}, "mean_difference": -0.0867, "mean_absolute_difference_as_percent_of_the_mean_size": 4.8, "mean_absolute_difference_in_changes_between_members_as_percent_of_their_mean_size": 42.9}, "RPBE against r²SCAN+rVV10": {"on_each_member's_sign": {"agree": 3, "disagree": 0}, "on_each_pair's_order": {"agree": 0, "disagree": 0, "too_close_to_tell": 3}, "mean_difference": 0.42, "mean_absolute_difference_as_percent_of_the_mean_size": 23.2, "mean_absolute_difference_in_changes_between_members_as_percent_of_their_mean_size": 107.1}, "CCSD(T) on a cluster against r²SCAN+rVV10": {"on_each_member's_sign": {"agree": 2, "disagree": 0}, "on_each_pair's_order": {"agree": 1, "disagree": 0}, "mean_difference": 0.36, "mean_absolute_difference_as_percent_of_the_mean_size": 19.5, "mean_absolute_difference_in_changes_between_members_as_percent_of_their_mean_size": 233.3}, "ωB97M-V on a cluster against r²SCAN+rVV10": {"on_each_member's_sign": {"agree": 2, "disagree": 0}, "on_each_pair's_order": {"agree": 1, "disagree": 0}, "mean_difference": 0.215, "mean_absolute_difference_as_percent_of_the_mean_size": 11.6, "mean_absolute_difference_in_changes_between_members_as_percent_of_their_mean_size": 150.0}}}, {"quantity": "the adsorption energy, in eV", "methods_and_checks": ["Plane-wave PAW DFT on slabs in VASP 6.6.1, with no zero-point terms. A learned potential proposed the structures, r²SCAN+rVV10 converged them, and any other method is a single point on those. Where 17 saddles from the same search were set against experiments, mostly for small molecules on silicon and metals, r²SCAN+rVV10's energy from the gas was off by 0.38 eV on average (70% of their mean size), and too low in 16. Against seven measured activation energies of eliminations from silanes, halodisilanes and germanes in the gas, r²SCAN+rVV10 with zero-point terms was off by 0.18 eV on average (8%), and missed our mark on the changes between like reactions (0.28 eV off, or about 100% of their mean size). On those molecules ωB97M-V (7%) and CCSD(T) (5%) met our marks. The highest step of one atom's removal didn't predict the measured activation energies of eight whole etches of Si and SiO₂, and missed our mark. Three of those, all by halogens or their atoms, had a stage for which no path to a stable product was found, and the other five were off by 0.8 eV on average (about 80%). These checks, and any counts of repeated searches, are from calculations in our DFT code, another code. The quickest 26 of 28 steps that were searched afresh in both codes had the same sort of outcome, though in one a search found only a part of the path. Their r²SCAN+rVV10 barriers and other energies differed by a mean 0.018 eV (under 2%), and by at most 0.05 eV but for two reaction energies (0.13 and 0.28 eV), whose searches probably found different products. The other 2 weren't compared. RPBE has no dispersion term, so can put a state that dispersion binds, as it does a large adsorbed molecule, far too high. The methods' agreement is therefore also counted without it. A value “on a cluster” is a hybrid's on the slab, corrected to the named method on a cluster that is cut from it, and so isn't independent of that hybrid's."], "members": [{"member": "HCl", "r²SCAN+rVV10": -0.2, "CCSD(T) on a cluster": -0.18, "HSE06-D3(BJ)": -0.22, "rev-vdW-DF2": -0.2, "RPBE": 0.01, "ωB97M-V on a cluster": -0.19}, {"member": "HF", "r²SCAN+rVV10": -0.24, "CCSD(T) on a cluster": -0.17, "HSE06-D3(BJ)": -0.21, "rev-vdW-DF2": -0.22, "RPBE": -0.07, "ωB97M-V on a cluster": -0.21}, {"member": "H₂O", "note": "Its own record lists a doubt.", "r²SCAN+rVV10": -0.18, "HSE06-D3(BJ)": -0.16, "rev-vdW-DF2": -0.17, "RPBE": 0.01}], "agreement": {"margin": 0.03, "all methods but CCSD(T) on a cluster and RPBE and ωB97M-V on a cluster": {"on_each_member's_sign": {"agree": 3, "disagree": 0}, "on_each_pair's_order": {"agree": 1, "disagree": 0, "too_close_to_tell": 2}}, "all methods": {"on_each_member's_sign": {"agree": 1, "disagree": 0, "too_close_to_tell": 2}, "on_each_pair's_order": {"agree": 1, "disagree": 0, "too_close_to_tell": 2}}, "HSE06-D3(BJ) against r²SCAN+rVV10": {"on_each_member's_sign": {"agree": 3, "disagree": 0}, "on_each_pair's_order": {"agree": 1, "disagree": 0, "too_close_to_tell": 2}, "mean_difference": 0.01, "mean_absolute_difference_as_percent_of_the_mean_size": 11.3, "mean_absolute_difference_in_changes_between_members_as_percent_of_their_mean_size": 83.3}, "rev-vdW-DF2 against r²SCAN+rVV10": {"on_each_member's_sign": {"agree": 3, "disagree": 0}, "on_each_pair's_order": {"agree": 1, "disagree": 0, "too_close_to_tell": 2}, "mean_difference": 0.01, "mean_absolute_difference_as_percent_of_the_mean_size": 4.8, "mean_absolute_difference_in_changes_between_members_as_percent_of_their_mean_size": 33.3}, "RPBE against r²SCAN+rVV10": {"on_each_member's_sign": {"agree": 1, "disagree": 0, "too_close_to_tell": 2}, "on_each_pair's_order": {"agree": 2, "disagree": 0, "too_close_to_tell": 1}, "mean_difference": 0.19, "mean_absolute_difference_as_percent_of_the_mean_size": 91.9, "mean_absolute_difference_in_changes_between_members_as_percent_of_their_mean_size": 66.7}, "CCSD(T) on a cluster against r²SCAN+rVV10": {"on_each_member's_sign": {"agree": 2, "disagree": 0}, "on_each_pair's_order": {"agree": 0, "disagree": 0, "too_close_to_tell": 1}, "mean_difference": 0.045, "mean_absolute_difference_as_percent_of_the_mean_size": 20.5, "mean_absolute_difference_in_changes_between_members_as_percent_of_their_mean_size": 125.0}, "ωB97M-V on a cluster against r²SCAN+rVV10": {"on_each_member's_sign": {"agree": 2, "disagree": 0}, "on_each_pair's_order": {"agree": 0, "disagree": 0, "too_close_to_tell": 1}, "mean_difference": 0.02, "mean_absolute_difference_as_percent_of_the_mean_size": 9.1, "mean_absolute_difference_in_changes_between_members_as_percent_of_their_mean_size": 50.0}}}, {"quantity": "the reaction energy, in eV", "methods_and_checks": ["Plane-wave PAW DFT on slabs in VASP 6.6.1, with no zero-point terms. A learned potential proposed the structures, r²SCAN+rVV10 converged them, and any other method is a single point on those. Where 17 saddles from the same search were set against experiments, mostly for small molecules on silicon and metals, r²SCAN+rVV10's energy from the gas was off by 0.38 eV on average (70% of their mean size), and too low in 16. Against seven measured activation energies of eliminations from silanes, halodisilanes and germanes in the gas, r²SCAN+rVV10 with zero-point terms was off by 0.18 eV on average (8%), and missed our mark on the changes between like reactions (0.28 eV off, or about 100% of their mean size). On those molecules ωB97M-V (7%) and CCSD(T) (5%) met our marks. The highest step of one atom's removal didn't predict the measured activation energies of eight whole etches of Si and SiO₂, and missed our mark. Three of those, all by halogens or their atoms, had a stage for which no path to a stable product was found, and the other five were off by 0.8 eV on average (about 80%). These checks, and any counts of repeated searches, are from calculations in our DFT code, another code. The quickest 26 of 28 steps that were searched afresh in both codes had the same sort of outcome, though in one a search found only a part of the path. Their r²SCAN+rVV10 barriers and other energies differed by a mean 0.018 eV (under 2%), and by at most 0.05 eV but for two reaction energies (0.13 and 0.28 eV), whose searches probably found different products. The other 2 weren't compared. RPBE has no dispersion term, so can put a state that dispersion binds, as it does a large adsorbed molecule, far too high. The methods' agreement is therefore also counted without it. A value “on a cluster” is a hybrid's on the slab, corrected to the named method on a cluster that is cut from it, and so isn't independent of that hybrid's."], "members": [{"member": "HCl", "r²SCAN+rVV10": 0.86, "CCSD(T) on a cluster": 0.89, "HSE06-D3(BJ)": 0.83, "rev-vdW-DF2": 0.83, "RPBE": 1.52, "ωB97M-V on a cluster": 0.76}, {"member": "HF", "note": "It's to the lowest product found. The path's own is +0.19 eV in r²SCAN+rVV10. ", "r²SCAN+rVV10": -0.12, "HSE06-D3(BJ)": 0.07, "rev-vdW-DF2": -0.01, "RPBE": 0.49}, {"member": "H₂O", "note": "Its own record lists a doubt. It's to the lowest product found. The path's own is +0.54 eV in r²SCAN+rVV10. ", "r²SCAN+rVV10": 0.44, "HSE06-D3(BJ)": 0.56, "rev-vdW-DF2": 0.5, "RPBE": 1.13}], "agreement": {"margin": 0.03, "all methods but CCSD(T) on a cluster and RPBE and ωB97M-V on a cluster": {"on_each_member's_sign": {"agree": 2, "disagree": 1}, "on_each_pair's_order": {"agree": 3, "disagree": 0}}, "all methods": {"on_each_member's_sign": {"agree": 2, "disagree": 1}, "on_each_pair's_order": {"agree": 3, "disagree": 0}}, "HSE06-D3(BJ) against r²SCAN+rVV10": {"on_each_member's_sign": {"agree": 2, "disagree": 1}, "on_each_pair's_order": {"agree": 3, "disagree": 0}, "mean_difference": 0.0933, "mean_absolute_difference_as_percent_of_the_mean_size": 23.9, "mean_absolute_difference_in_changes_between_members_as_percent_of_their_mean_size": 22.4}, "rev-vdW-DF2 against r²SCAN+rVV10": {"on_each_member's_sign": {"agree": 2, "disagree": 0, "too_close_to_tell": 1}, "on_each_pair's_order": {"agree": 3, "disagree": 0}, "mean_difference": 0.0467, "mean_absolute_difference_as_percent_of_the_mean_size": 14.1, "mean_absolute_difference_in_changes_between_members_as_percent_of_their_mean_size": 14.3}, "RPBE against r²SCAN+rVV10": {"on_each_member's_sign": {"agree": 2, "disagree": 1}, "on_each_pair's_order": {"agree": 3, "disagree": 0}, "mean_difference": 0.653, "mean_absolute_difference_as_percent_of_the_mean_size": 138.0, "mean_absolute_difference_in_changes_between_members_as_percent_of_their_mean_size": 8.2}}}]}